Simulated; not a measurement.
{"formula": "LaNi2", "space_group": "P6/mmm", "property": "relaxed structure and formation energy", "method": {"name": "r²SCAN", "program": "dft", "known_error": "On magnetic metals in our tests, it missed measured formation enthalpies by 0.08 eV per atom and volumes by 2% on average. Its competing phases and elements may have used any of our builds. Put on one zero, their energies agreed within 0.13 meV per atom in nine of ten, but about one magnetic run in fifty ended in another state."}, "notes": ["A learned potential took the relaxation's first steps, and DFT finished it. No distortion of lower symmetry was looked for, except any that an order of spins or orbitals brings, so the crystal may be unstable against one.", "The hull is built from a list of measured and predicted phases of these elements, in the same method. Most of those were relaxed by a learned potential and then loosely by DFT, which in a few left the potential's cell as it was.", "In our tests the cohesive energies of 22 transition metals missed by 0.4 eV per atom on average, and a compound carries its elements' errors in proportion.", "The states at the Fermi level are averaged over about 0.1 eV.", "The formation energy is relative to double hcp La and ferromagnetic fcc Ni."], "caution": "Some of these results are doubtful; see the notes after them.", "structure": {"cell": {"a": 4.043, "c": 4.057}, "sites": [["La", "1a", 0, 0, 0], ["Ni", "2d", "1/3", "2/3", 0.5]], "relaxed_in": "r²SCAN", "before_relaxation": {"source": "a calculated one from the Alexandria database", "space_group": "P6/mmm", "cell": {"a": 4.077, "c": 4.041}, "sites": [["La", "1a", 0, 0, 0], ["Ni", "2d", "1/3", "2/3", 0.5]]}}, "values": {"formation_energy_eV_per_atom": -0.263, "energy_above_hull_meV_per_atom": 13, "cohesive_energy_eV_per_atom": 4.68, "band_gap_eV": 0.0, "states_at_fermi_level_per_eV_per_atom": 0.43, "unenhanced_sommerfeld_coefficient_mJ_per_K2_per_mol_of_atoms": 1.02, "density_g_per_cm3": 7.41, "volume_Å3_per_atom": 19.14, "magnetic_order": "antiferromagnetic", "kind_of_order_is_decided_in_this_method": true, "net_moment_μB_per_formula_unit": 0.0, "dimensions_of_bonding": 3, "is_polar": false, "nearest_neighbours_Å": {"Ni–Ni": 2.33, "La–Ni": 3.09}, "neighbours": {"La": "12 Ni at 3.09 Å", "Ni": "3 Ni at 2.33 Å and 6 La at 3.09 Å"}, "lowest_mixture_of_other_formulas": [{"formula": "La7Ni16", "space_group": "I-42m", "share_of_atoms": 0.852, "formation_energy_eV_per_atom": -0.278, "structure_is_from": "the Materials Project"}, {"formula": "LaNi", "space_group": "Cmcm", "share_of_atoms": 0.148, "formation_energy_eV_per_atom": -0.264, "structure_is_from": "the Materials Project"}], "energy_above_that_mixture_meV_per_atom": 13}, "measured": ["Measured on LaNi2 (phase not stated): Sommerfeld coefficient 4.173 mJ/(K²·mol of atoms) (low-temperature heat capacity).", "Measured on LaNi2 (phase not stated): band gap 0 eV (a metal, no gap).", "Measured on LaNi2 (phase not stated): formation enthalpy -59.9 kJ/mol.", "Measured on LaNi2 (Fd-3m): volume 16.56 Å³/atom (diffraction).", "Measured on LaNi2 (Fd-3m): volume 15.86 Å³/atom (diffraction).", "Measured on LaNi2 (Fd-3m): volume 16.80 Å³/atom (diffraction)."], "notes_on_the_results": {"notes": ["Another structure of this formula, one from the Materials Project in space group Fd-3m, lies 11 meV per atom above the crystal.", "DFT often gives a metal weak moments that the real one lacks, so this one's may not be real."]}, "run_times": {"relaxation_and_ground_state": ["The learned potential PET-OMat, first guess at the structure, which DFT may not use (3 atoms): 13 s on 4 vCPUs (AMD EPYC).", "r²SCAN single point, 13 runs: from 5 s (3 atoms, 9×9×9 k-mesh, light settings) to 20 s (6 atoms, 500 k-points, spin-polarised, light settings) on 4 vCPUs (AMD EPYC), summing to 2.3 min.", "r²SCAN single point, 2 runs (spin-polarised): 14 s (6 atoms, 2,312 k-points) and 15 s (12 atoms, 324 k-points, light settings) on 16 vCPUs (AMD EPYC).", "r²SCAN relaxation (3 atoms, 9×9×9 k-mesh, spin-polarised, 6 steps): 12 s on 4 vCPUs (AMD EPYC).", "r²SCAN relaxation (3 atoms, 4,624 k-points, spin-polarised, 4 steps): 12 s on 16 vCPUs (AMD EPYC).", "r²SCAN single point (3 atoms, 9×9×9 k-mesh, spin-polarised, light settings): 24 s on 4 vCPUs (AMD EPYC).", "r²SCAN single point with band energies (6 atoms, 2,312 k-points, bands at 158 k-points, spin-polarised): 20 s on 16 vCPUs (AMD EPYC).", "Together these used 29 vCPU-minutes."]}}